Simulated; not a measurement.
{"film": "amorphous Ga₂O₃", "defect": "one H in an oxygen vacancy", "method": "Plane-wave PAW DFT in VASP 6.6.1, with the potentials In_d, Ga_d_GW, Zn, O and H, at 450 eV, in a periodic amorphous cell of about 72 metal atoms, made self-consistent at the one k-point (¼, ¼, ¼). Each run begins with a rough one in PBEsol, which in a charged cell gives a BRMIX warning, as it starts from neutral atoms. Every run is a single point at a structure that r²SCAN relaxed in our DFT code, in a cell that a learned potential had quenched. A defect's structure is a minimum from a search about one site. It needn't be the lowest there, nor its charge the stable one. The cell has one defect for about 100 O, and a uniform background cancels any charge. Its O are matched to the perfect film's by the least movement, which also names any vacant site, and a distance from the defect is from the nearest of that site and its H. r²SCAN and LAK are meta-GGAs, and HSE06 is a screened hybrid. A hyperfine coupling, as ESR or ENDOR sees it, is between the cell's one unpaired electron and a nucleus, with the atoms at rest, scalar relativity and no spin–orbit coupling. It has an isotropic (Fermi contact) part and a dipolar one, and its principal values include both. The core's polarisation is included for O, and left out for the metals. The nuclear g-factors are 5.586 for ¹H, −0.758 for ¹⁷O, 1.231 for ¹¹⁵In, 1.344 for ⁶⁹Ga and 0.350 for ⁶⁷Zn, from PySCF's table. An atom's spin is that within its own sphere, so the atoms' spins add up to less than one, and H's small sphere holds only about 37% of a neutral H atom's. The spread is the share of the atoms over which the spin lies, by the participation ratio of their spins' sizes. The pattern's standard deviation is that in field of all the ESR lines together, resolved splittings included, from the couplings of all the cell's In, Ga and H, taken as those isotopes, over all directions, at a g of 2 and in a much greater field. It isn't one line's width, and where one nucleus gives most of it, ESR may see separate lines. In, Ga and Zn count as bonded to O within 2.65, 2.35 and 2.5 Å, and to H within 2.45, 2.2 and 2.25, and H to O within 1.3.", "film's_making": "The film is modelled by 8 cubic, periodic and stoichiometric cells of 180 atoms, with no surface and no hydrogen of their own. A learned potential cooled each from a melt, at 10 K/ps from 1,900 to 700 K, at no pressure. r²SCAN relaxed the cells to zero pressure, though a cube keeps a shear stress of about 1 GPa, and aged them: it put a vacancy (neutral, and +2) or a proton at each O, or a hydride beside each metal atom, relaxed, undid that and relaxed again, and kept any form that was over 0.04 eV lower with no O–O or metal–metal bond. A wider search can still find lower ones. A sputtered or ALD film isn't made so, and its structure may differ.", "known_errors": "Such a form is almost never the stable one, and many sites have none. Of about 2,100, 99% lay over the mean of the two neighbouring charges in HSE06, and a neutral H atom by 1.7 to 3.2 eV. In eight small radicals in r²SCAN, each element's largest principal values were on average within 3% of those of PySCF with all electrons. In another, whose spin lies in a p orbital of O, r²SCAN's isotropic part there was 50% too large, and HSE06's 4%. At a Zn with spin in its d shell, the core's term that is left out can exceed the isotropic coupling. In six defects' cells in r²SCAN, four k-points moved the largest isotropic coupling by at most 3%, though in three the gap closed, so a larger cell, which wasn't tried, might not hold the electron so. LAK's and HSE06's values are at r²SCAN's structure, and would differ at their own. No second code has repeated a film.", "lab_check": "Against the largest principal values at ten nuclei, of interstitial Zn in ZnSe, H in CaF₂, muonium in MgO and the radicals ZnH, GaO and InO, HSE06's median miss was 5%, with eight within 30%, which passes our bars of 15% and three quarters. r²SCAN's was 5%, and LAK's 6%. But the only Ga and In among them, in GaO and InO, were 46 and 68% too small in HSE06, 30 and 44% in r²SCAN, and 10 and 12% in LAK. We found no measured coupling of a vacancy, or in a film.", "series": "Hyperfine couplings: single H atoms in oxygen vacancies in amorphous Ga₂O₃", "cell": {"name": "cell 8, site 129, from a later search", "atoms_with_no_defect": "Ga72 O108", "side_Å": 12.96, "film's_density_g/cm³": 5.26}, "charge": "0", "hydrogen_is": "H on metal", "metals_about_the_vacant_site_in_the_perfect_film": "Ga3", "atoms_within_4_Å_of_the_defect_or_described_below,_by_their_numbers_in_this_cell,_xyz_in_Å": "the vacant site: -0.12 -0.26 0.15; H 179: 0.00 0.00 0.00; Ga 38: 1.01 1.07 -0.61; Ga 16: -0.07 -1.85 -1.18; Ga 32: 0.04 -1.35 1.96; O 79: 0.68 -2.32 0.49; O 104: -0.58 0.35 2.49; O 151: -1.62 2.02 0.49; O 99: -1.89 -1.50 -1.48; O 140: 1.26 -1.06 -2.17; O 73: 0.39 1.50 -2.32; O 128: 2.73 0.50 -0.65; O 112: 1.17 2.60 0.50; Ga 69: -2.27 0.98 1.94; O 160: -3.07 -0.51 1.36; Ga 0: -0.37 3.07 1.39; O 126: -1.28 -2.51 2.45; O 134: 1.45 -1.18 3.08; Ga 3: 0.81 1.00 3.57; Ga 51: 3.15 -1.03 -1.79; Ga 46: 1.08 0.17 -3.65; Ga 43: -3.33 -0.37 -2.03; O 101: -0.43 -3.54 -1.93; Ga 50: 2.25 -3.38 0.53; Ga 13: -2.75 2.82 -0.75; Ga 29: -4.91 -0.91 0.71; O 74: -4.99 -0.44 -1.08", "electrons": "one more than O²⁻, OH⁻, H⁻ and H₂ need", "spin's_spread": {"r²SCAN": 0.024, "LAK": 0.024, "HSE06": 0.021}, "atom_with_the_most_spin_in_its_sphere": {"r²SCAN": "Ga 43", "LAK": "Ga 43", "HSE06": "Ga 43"}, "nuclei,_which_are_any_H_and_the_atoms_with_the_most_spin_or_contact_density": [{"nucleus": "¹H of atom 179", "neighbours_(and_how_many_O_each_metal_has)": "Ga at 1.59 Å (3 O), Ga at 2.19 Å (4 O); nearest O at 2.46 and 2.58 Å", "spin_in_s,_p_and_d": {"r²SCAN": "0.001 0.000 0.000", "LAK": "0.001 0.000 0.000", "HSE06": "0.001 0.000 0.000"}, "isotropic_coupling_MHz": {"r²SCAN": 5.2, "LAK": 4.7, "HSE06": 3.6}, "principal_values_MHz": {"r²SCAN": [4.2, 4.6, 6.9], "LAK": [3.7, 4.1, 6.3], "HSE06": [2.6, 3.0, 5.3]}}, {"nucleus": "⁶⁹Ga of atom 43", "neighbours": "O at 1.88, 1.91 and 1.91 Å; nearest metal Ga at 3.00 Å", "from_the_defect_Å": 3.88, "in_the_perfect_film": "O at 1.82, 1.85, 1.88 and 1.89 Å; nearest metal Ga at 2.77 Å", "moved_from_there_Å": 0.97, "spin_in_s,_p_and_d": {"r²SCAN": "0.210 0.095 0.003", "LAK": "0.217 0.095 0.001", "HSE06": "0.224 0.095 0.007"}, "isotropic_coupling_MHz": {"r²SCAN": 4237, "LAK": 4446, "HSE06": 4485}, "principal_values_MHz": {"r²SCAN": [4177, 4181, 4353], "LAK": [4380, 4383, 4574], "HSE06": [4423, 4426, 4606]}}, {"nucleus": "¹⁷O of atom 74", "neighbours_(and_how_many_O_each_metal_has)": "Ga at 1.85 Å (5 O), Ga at 1.87 Å (4 O), Ga at 1.91 Å (3 O)", "from_the_defect_Å": 5.02, "in_the_perfect_film": "Ga at 1.85 Å (4 O), Ga at 1.89 Å (4 O), Ga at 1.89 Å (5 O)", "moved_from_there_Å": 0.12, "spin_in_s,_p_and_d": {"r²SCAN": "0.012 0.049 0.000", "LAK": "0.012 0.053 0.000", "HSE06": "0.013 0.048 0.000"}, "isotropic_coupling_MHz": {"r²SCAN": -115, "LAK": -113, "HSE06": -121}, "principal_values_MHz": {"r²SCAN": [-105, -106, -135], "LAK": [-103, -104, -133], "HSE06": [-110, -111, -142]}}, {"nucleus": "¹⁷O of atom 99", "neighbours_(and_how_many_O_each_metal_has)": "Ga at 1.88 Å (4 O), Ga at 1.91 Å (3 O), Ga at 1.95 Å (4 O)", "from_the_defect_Å": 2.7, "in_the_perfect_film": "Ga at 1.82 Å (4 O), Ga at 1.89 Å (4 O), Ga at 1.97 Å (5 O)", "moved_from_there_Å": 0.12, "spin_in_s,_p_and_d": {"r²SCAN": "0.014 0.038 0.000", "LAK": "0.013 0.042 0.000", "HSE06": "0.015 0.038 0.000"}, "isotropic_coupling_MHz": {"r²SCAN": -128, "LAK": -127, "HSE06": -138}, "principal_values_MHz": {"r²SCAN": [-120, -121, -144], "LAK": [-119, -119, -143], "HSE06": [-129, -130, -155]}}, {"nucleus": "⁶⁹Ga of atom 16", "neighbours": "O at 1.83, 1.88, 1.89 and 1.89 Å; H at 2.19 Å; nearest metal Ga at 2.82 Å", "from_the_defect_Å": 2.07, "in_the_perfect_film": "O at 1.87, 1.93, 1.93, 1.95 and 1.97 Å; nearest metal Ga at 2.86 Å", "moved_from_there_Å": 0.14, "spin_in_s,_p_and_d": {"r²SCAN": "0.014 0.008 0.000", "LAK": "0.013 0.008 0.000", "HSE06": "0.014 0.009 0.001"}, "isotropic_coupling_MHz": {"r²SCAN": 293, "LAK": 266, "HSE06": 267}, "principal_values_MHz": {"r²SCAN": [288, 288, 303], "LAK": [260, 260, 277], "HSE06": [262, 262, 279]}}, {"nucleus": "⁶⁹Ga of atom 13", "neighbours": "O at 1.82, 1.84, 1.86 and 1.86 Å; nearest metal Ga at 2.97 Å", "from_the_defect_Å": 4.01, "in_the_perfect_film": "O at 1.81, 1.82, 1.85 and 1.86 Å; nearest metal Ga at 2.98 Å", "moved_from_there_Å": 0.07, "spin_in_s,_p_and_d": {"r²SCAN": "0.009 0.007 0.001", "LAK": "0.008 0.007 0.001", "HSE06": "0.008 0.007 0.001"}, "isotropic_coupling_MHz": {"r²SCAN": 171, "LAK": 157, "HSE06": 155}, "principal_values_MHz": {"r²SCAN": [167, 167, 181], "LAK": [152, 152, 167], "HSE06": [150, 151, 165]}}, {"nucleus": "⁶⁹Ga of atom 29", "neighbours": "O at 1.83, 1.85, 1.90, 1.99 and 2.08 Å; nearest metal Ga at 2.69 Å", "from_the_defect_Å": 4.86, "in_the_perfect_film": "O at 1.81, 1.89, 1.93, 2.01 and 2.02 Å; nearest metal Ga at 2.77 Å", "moved_from_there_Å": 0.17, "spin_in_s,_p_and_d": {"r²SCAN": "0.007 0.005 0.001", "LAK": "0.006 0.005 0.001", "HSE06": "0.006 0.005 0.001"}, "isotropic_coupling_MHz": {"r²SCAN": 141, "LAK": 130, "HSE06": 126}, "principal_values_MHz": {"r²SCAN": [137, 138, 147], "LAK": [126, 126, 137], "HSE06": [122, 122, 132]}}], "ESR_pattern's_standard_deviation_mT": {"whole": {"r²SCAN": 170.0, "LAK": 178.1, "HSE06": 179.7}, "without_the_nucleus_that_adds_most": {"r²SCAN": 15.2, "LAK": 13.7, "HSE06": 13.6}}, "run_times": ["r²SCAN single point with spin, and hyperfine couplings, in VASP (180 atoms): 1,703 s on 16 vCPUs (AMD EPYC).", "LAK single point with spin, and hyperfine couplings, in VASP (180 atoms): 1,578 s on 16 vCPUs (Intel Xeon).", "HSE06 single point with spin, and hyperfine couplings, in VASP (180 atoms): 3,591 s on 32 vCPUs (AMD EPYC)."]}